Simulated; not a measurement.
{"formula": "Sr2TeF2", "space_group": "I4/mmm", "property": "infrared spectrum", "method": {"name": "r²SCAN, from the harmonic vibrations at Γ and the Born charges", "program": "dft", "known_error": "In our tests of r²SCAN on 200 measured infrared and Raman lines of 41 crystals, half of the frequencies were within 1.6% and nine in ten within 7%, soft ones worst, but no intensity was compared with a measurement."}, "notes": ["By symmetry, the optical modes are A1g + B1g + 2Eg, seen in Raman spectra alone; and 2A2u + 2Eu, seen in infrared spectra alone.", "Only a few kinds of bond are examined in naming a mode's motion, so it may also stretch others.", "The lines are at their harmonic, transverse frequencies. Stability away from Γ wasn't calculated. Intensities are areas, averaged over directions and for a mole of the formula as it's written. A relative one has the largest as 100, and is null where symmetry forbids the line. Brackets give the direction of the field that is absorbed. Only the main shares of the kinetic energy are given.", "The values leave out spin–orbit coupling.", "The remaining notes are on the crystal's structure and ground state.", "The gap in r²SCAN is typically 20 to 30% too narrow, by our tests."], "values": {"infrared_active_lines": 4, "strongest_line_cm-1": 229, "its_intensity_km_per_mol": 597, "total_intensity_km_per_mol": 1277, "highest_polar_longitudinal_frequency_cm-1": 363, "lines": [{"frequency_cm-1": 84, "symmetry": "Eu (⊥ c)", "relative_intensity": 26, "raman_active": false, "kinetic_energy": "Te 63%, Sr 31%"}, {"frequency_cm-1": 98, "symmetry": "A2u (∥ c)", "relative_intensity": 17, "raman_active": false, "kinetic_energy": "Te 60%, Sr 40%"}, {"frequency_cm-1": 108, "symmetry": "Eg", "relative_intensity": null, "raman_active": true, "kinetic_energy": "Sr 98%"}, {"frequency_cm-1": 181, "symmetry": "A1g", "relative_intensity": null, "raman_active": true, "kinetic_energy": "Sr 100%"}, {"frequency_cm-1": 226, "symmetry": "B1g", "relative_intensity": null, "raman_active": true, "kinetic_energy": "F 100%", "motion": "stretches Sr–F"}, {"frequency_cm-1": 229, "symmetry": "Eu (⊥ c)", "relative_intensity": 100, "raman_active": false, "kinetic_energy": "F 83%, Sr 17%", "motion": "stretches Sr–F"}, {"frequency_cm-1": 266, "symmetry": "A2u (∥ c)", "relative_intensity": 72, "raman_active": false, "kinetic_energy": "F 89%", "motion": "stretches Sr–F"}, {"frequency_cm-1": 288, "symmetry": "Eg", "relative_intensity": null, "raman_active": true, "kinetic_energy": "F 98%", "motion": "stretches Sr–F"}]}, "structure": {"cell": {"a": 4.161, "c": 13.18}, "sites": [["Sr", "4e", 0, 0, 0.3534], ["Te", "2a", 0, 0, 0], ["F", "4d", 0, 0.5, 0.25]], "relaxed_in": "r²SCAN", "starting_structure": "a calculated one, made by putting other elements into a structure from the Materials Project or the Crystallography Open Database and relaxing it with the learned potential PET-OMat"}, "ground_state": {"method": "r²SCAN", "program": "dft", "energy_above_hull_meV_per_atom": 16, "magnetic_order": "none"}, "notes_on_the_results": {"notes": ["The Born charges, as means over directions and each element's atoms, are 2.57 for Sr, −2.12 for Te and −1.52 for F. A line's dipole needn't follow from the mean Born charges, since their principal values run from −2.43 to −1.49 for Te."]}, "run_times": {"this_property": ["r²SCAN DFPT Γ-point phonons, permittivity and Born charges with their ground state (5 atoms, 72 k-points, 243-point k-mesh for the density and further k-points of its own for the field's response): 68 s on 4 vCPUs (Intel Xeon)."]}}